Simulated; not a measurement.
{"formula": "LiB2AsO6", "space_group": "R-3", "property": "refractive index and optical absorption", "method": {"name": "r²SCAN by independent particles, moved to HSE06's gap, without excitons, local fields, phonons or spin–orbit coupling", "program": "dft", "known_error": "In our tests on 54 crystals with direct gaps over 1.2 eV, it missed the refractive index measured below the gap by 3% on average, while Abbe numbers were about a quarter too high, and absorption near the edge was often only half the measured."}, "notes": ["Coordinates of k are in the reciprocal axes of the conventional cell.", "The remaining notes are on the crystal's structure and ground state.", "The gap in r²SCAN is typically 20 to 30% too narrow, by our tests."], "structure": {"cell": {"a": 4.548, "c": 14.531}, "sites": [["Li", "3a", 0, 0, 0], ["B", "6c", 0, 0, 0.2376], ["As", "3b", 0, 0, 0.5], ["O", "18f", 0.0152, 0.383, 0.9071]], "relaxed_in": "r²SCAN", "starting_structure": "a calculated one from the Alexandria database"}, "values": {"refractive_index_at_long_wavelengths": 1.76, "electronic_permittivity": 3.1, "refractive_index_at_589_nm": 1.78, "refractive_index_at_589_nm_by_polarisation": {"across c": 1.82, "along c": 1.7}, "birefringence_at_long_wavelengths": 0.107, "birefringence_at_589_nm": 0.113, "abbe_number": 61, "onset_of_direct_absorption_at_1_per_μm_eV": 5.94, "onset_above_band_gap_eV": 0.22, "onset_of_direct_absorption_at_10_per_μm_eV": 6.81, "direct_absorption_at_589_nm_per_μm": 0, "efficiency_of_an_ideal_solar_cell_0.5_μm_thick_by_direct_absorption_percent": 0.0}, "ground_state": {"method": "r²SCAN", "program": "dft", "energy_above_hull_meV_per_atom": 46, "magnetic_order": "none"}, "notes_on_the_results": {"notes": ["Every transition is moved up by 1.25 eV, which makes the least direct gap 5.94 eV, as in HSE06. The band gap in HSE06 is 5.72 eV, and without phonons nothing is absorbed between the two.", "The transition across r²SCAN's least direct gap, at a point near k = (0.03, 0, 1.03), is weak: its Kane energy 2|p|²/m is 0.36 eV, as a mean over polarisations (0.54 across c and 0.00 along c). The first transition at that point whose mean Kane energy is 1 eV or more lies 1.74 eV higher.", "Some polarisation reaches 1 per μm at 5.94 eV, and at 6.70 eV all of them do, a spread of 0.76 eV. By axis, it is first reached at 5.94 eV across c and 6.70 eV along c.", "Up to 13 eV, the mean ε₂, smoothed by 0.1 eV, has peaks of 2.0 at 7.2 eV, 2.2 at 7.8 eV, 3.1 at 10.9 eV and 5.1 at 12.8 eV.", "The onsets share the error of HSE06's gap. In our tests on crystals other than halides to which it gave 4 to 6 eV, HSE06 missed 14 measured band gaps by 0.4 eV on average, nearly always too narrow, and 28 edges of absorption by as much, either way."]}, "run_times": {"this_property": ["HSE06 single point with band energies (10 atoms, 4×4×4 k-mesh, bands at 2 k-points): 10 s on 16 vCPUs (Intel Xeon).", "r²SCAN single point with independent-particle optics (10 atoms, 200 k-points, 54 bands, k·p interpolation between the k-points): 24 s on 4 vCPUs (Intel Xeon).", "r²SCAN single point with independent-particle optics (10 atoms, 200 k-points, 1 k-point for the optics, 17 empty bands): 9 s on 4 vCPUs (Intel Xeon).", "Together these used 4.9 vCPU-minutes."]}}